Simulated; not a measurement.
{"formula": "NaCuIn2Se4", "space_group": "I-4", "property": "Bader charges", "method": {"name": "r²SCAN+rVV10, with Bader's analysis of the density", "program": "our DFT code", "known_error": "In our tests on over 100 crystals, our DFT code's and VASP's mean charges of an element differed by 0.01 e in the median, and by about 0.3 e at most, in perchlorates, where our DFT code's match a calculation with all the electrons."}, "notes": ["A Bader charge is not an oxidation state: in a salt it's usually smaller, and in an alloy it also counts how the atoms share the space.", "Our own script averages the atoms' charges, and gives any maximum of the density on a bond between two like atoms of a non-metal or metalloid to those atoms.", "The remaining notes are on the crystal's structure and ground state.", "r²SCAN+rVV10 puts Cu's and Ag's filled d levels too high, so such a compound's gap is typically 0.6 to 1.1 eV too narrow, and can close."], "values": {"mean_charges_e": {"Na": 0.83, "Cu": 0.44, "In": 1.12, "Se": -0.88}, "mean_basin_volumes_Å3": {"Na": 9.8, "Cu": 16.1, "In": 21.8, "Se": 36.4}}, "structure": {"cell": {"a": 6.039, "c": 11.804}, "sites": [["Na", "2a", 0, 0, 0], ["Cu", "2c", 0, 0.5, 0.25], ["In", "2b", 0, 0, 0.5], ["In", "2d", 0, 0.5, 0.75], ["Se", "8g", 0.2261, 0.2518, 0.364]], "relaxed_in": "r²SCAN+rVV10", "starting_structure": "a calculated one from the Open Quantum Materials Database"}, "ground_state": {"method": "r²SCAN+rVV10", "program": "our DFT code", "energy_above_hull_meV_per_atom": 56, "magnetic_order": "none"}, "run_times": {"this_property": ["Our DFT code, r²SCAN+rVV10 single point with Bader charges (8 atoms, 200 k-points): 63 s on 4 vCPUs (Intel Xeon)."]}}